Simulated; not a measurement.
{"formula": "CaCrO(AsO4)", "space_group": "C2/c", "property": "band gap", "method": {"name": "HSE06, without phonons or spin–orbit coupling", "program": "dft", "known_error": "In our tests on 44 magnetic insulators of 3d metals, HSE06 missed the measured gap, mostly an edge of absorption, by 0.7 eV on average, and was usually too wide."}, "notes": ["Whether the gap is direct is judged in the zone of the magnetic cell, which is twice as large as the crystal's primitive cell and folds its bands.", "Excitations within a partly filled d shell can absorb light far below this gap.", "The remaining notes are on the crystal's structure and ground state.", "r²SCAN+U can choose the wrong magnetic order, or give one to a crystal that really has none."], "structure": {"cell": {"a": 6.677, "b": 8.818, "c": 7.062, "beta": 113.59}, "sites": [["Ca", "4e", 0, 0.3224, 0.25], ["Cr", "4a", 0, 0, 0], ["As", "4e", 0, 0.681, 0.25], ["O", "4e", 0, 0.075, 0.25], ["O", "8f", 0.1094, 0.2115, 0.6162], ["O", "8f", 0.181, 0.4362, 0.9255]], "relaxed_in": "r²SCAN+U (U = 1 eV on Cr)", "starting_structure": "a calculated one from the Alexandria database"}, "values": {"band_gap_eV": 3.43, "gap_type": "indirect", "least_direct_gap_eV": 3.67, "sizes_of_the_largest_moments_within_atomic_spheres_μB": {"Cr": 2.33}}, "ground_state": {"method": "r²SCAN+U", "program": "dft", "energy_above_hull_meV_per_atom": 45, "band_gap_eV": 2.05, "magnetic_order": "antiferromagnetic"}, "run_times": {"this_property": ["HSE06 single point with band energies (32 atoms, 3×3×3 k-mesh, bands at 8 k-points, spin-polarised): 2.1 min on 16 vCPUs (AMD EPYC)."]}}